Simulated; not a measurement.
{"formula": "LiMgVO4", "space_group": "Cmcm", "property": "the electronic and static permittivities, Born charges and optical vibrations at Γ", "method": {"name": "the dielectric response, starting from the crystal as relaxed in PBE+D3", "program": "our DFT code", "run_in": "PBE+D3", "as_run": ["Our DFT code calculated the response to a field and the vibrations at Γ by perturbation theory in PBE+D3, for the relaxed crystal."], "by_quantity": ["birefringence: PBE+D3, of the electrons alone, at long wavelengths; in size", "refractive index: PBE+D3, of the electrons alone, at long wavelengths"], "in_general": "Perturbation theory gives the electronic permittivity and, except in most magnets, the Born charges. Where it can't take the ground state's functional, another stands in. Harmonic vibrations give the ions' part. Against measurements, r²SCAN's electronic permittivity was typically 5% off (HSE06's 2%), at worst 31% high or 66% low, and the top frequency 3%. Across 120 crystals, r²SCAN's static permittivity was typically 4% off below 20, and 21% above. Our DFT code gives the electrons' response and force constants. A repeat uses VASP. Our own scripts take slopes where runs give only forces or Berry phases, impose symmetry and sum rules, find the modes, and apply Gonze and Lee's formulas."}, "notes": ["Our DFT code calculated the response to a field and the vibrations at Γ by perturbation theory in PBE+D3, for the relaxed crystal."], "values": {"electronic_permittivity": 3.61, "static_permittivity": 9.2, "refractive_index": 1.9, "birefringence": 0.023, "lowest_optical_vibration_at_Γ_in_cm⁻¹": 112, "highest_vibration_at_Γ_without_the_longitudinal_shift_in_cm⁻¹": 897, "highest_vibration_at_Γ_with_the_longitudinal_shift_in_cm⁻¹": 959}, "structure": {"cell": {"a": 5.63, "b": 8.582, "c": 6.216}, "sites": [["Li", "4c", 0, 0.3384, 0.25], ["Mg", "4a", 0, 0, 0], ["V", "4c", 0, 0.6451, 0.25], ["O", "8f", 0, 0.2415, 0.5283], ["O", "8g", 0.245, 0.5187, 0.25]], "relaxed_in": "PBE+D3", "starting_structure": "a measured one from the Crystallography Open Database"}, "notes_on_the_results": {"notes": ["Electronic permittivity ε∞, with the ions held: 3.59 along a, 3.66 along b and 3.57 along c, with a mean of 3.61. Well below the gap and above the vibrations, the mean gives a refractive index of 1.900, and the birefringence is 0.023.", "Born charges in e, as means over directions: Li +1.09 (principal values +0.85, +1.10 and +1.32), Mg +2.51 (principal values +2.08, +2.57 and +2.87), V +3.24, O1 −1.63 (principal values −2.90, −1.07 and −0.91), O2 −1.79 (principal values −3.06, −1.17 and −1.12).", "Static permittivity, with the ions free and the cell held: 11.8 along a, 8.46 along b and 7.28 along c, with a mean of 9.19. Of the 5.58 that the ions add to the mean, 1.30 comes from the vibration at 188 cm⁻¹ (kinetic energy 60% O and 31% Li), 0.92 from that at 321 cm⁻¹ (66% Mg and 25% O) and 0.69 from that at 316 cm⁻¹ (54% Mg, 27% O and 19% V). The polar vibrations' mean frequency, weighted by what each adds and taken over inverse squares, is 282 cm⁻¹.", "Optical vibrations at Γ, without the longitudinal shift, run from 112 to 897 cm⁻¹, and number 39. The lowest one's kinetic energy is 45% O, 44% V and 11% Li, and the highest one's 85% O and 14% V. With the field that a long polar wave brings, the highest frequency in any direction is 959 cm⁻¹, and that vibration's kinetic energy is 68% O and 29% V."]}, "run_times": {"this_calculation": ["Our DFT code, PBE+D3 DFPT Γ-point phonons, permittivity and Born charges with their ground state (14 atoms, 60 k-points): 32 s on 16 vCPUs (AMD EPYC)."]}}